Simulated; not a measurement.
{"material": "ScSi on AlN(0001)", "family": "contacts to nitride semiconductors", "design": {"semiconductor": "AlN", "face": "(0001)", "contact": "ScSi"}, "name": "ScSi on AlN(0001)", "semiconductor": "AlN", "semiconductor_face": "(0001)", "contact": "ScSi", "contact_structure": "CrB type", "contact_space_group": "Cmcm", "spin": "none, so any magnetic order is left out", "terminating_element": null, "segregated_element": null, "method": "Periodic cells of alternating semiconductor and contact, each with two interfaces and its own orientation of the contact, which takes the strain. The learned potential PET-MAD chose each cell's endings and arrangement. Our DFT code then relaxed all but the semiconductor's middle in r²SCAN (PAW, 480 eV). A barrier joins r²SCAN's Fermi level to the bulk's HSE06 band edges through the electrostatic potential in that middle, with spin–orbit coupling in the valence edge. It is the named face's, and the interface energy is the mean of that face's and the opposite one's. The interface energy is against the bulk semiconductor and the strained contact, whose strain energy is the learned potential's, at the chemical potentials given, which are in the middle of any range that is left free, and against the pure element for any added atoms. That with no reservoir has each cell at the potentials that favour it least, of those that the two crystals allow. A relaxation has settled once its forces are under 0.12 eV/Å and the next step promises under 0.03 eV, or once they are under 0.35 eV/Å and two steps have gained under 0.03 eV.", "check_against_measurements": {"summary": "This method failed its comparison with measurements on such contacts. Against published electron barriers of 13 contacts on GaN and AlN, it was 1.16 eV off (root mean square), though studies of n-type and p-type layers differ by more than that among themselves. Within one study, the difference between two contacts was 1.00 eV off, which is worse than the 0.42 eV of predicting none. AlGaN₂, BN, most compounds and interface energies are unchecked. That comparison came before the search was made to favour stoichiometric faces, and a rerun of most of its cases was still worse than predicting none. The calculated gaps of GaN and AlN are 3.15 and 5.61 eV, against a measured 3.43 (Liu et al., MRS Proceedings) and 6.02 (Physical Review B 82, 075208, 2010). So these values are this method's, and aren't known to be a real contact's.", "properties": {}}, "notes": ["on this polar face the barrier is rough, as the potential's slope in the semiconductor's middle is followed in a straight line to the face", "every interface is clean and at 0 K; the search lets the outer 3 to 4 Å of each crystal mix, which for a reactive metal can take up most or all of the contact, as that may be only 11 Å thick", "the search is short and can miss the lowest arrangement, and the barriers have no image lowering or band bending", "the k-mesh is shifted to leave out the zone's centre, so states at a band's very edge aren't sampled; a negative barrier means that the Fermi level lies in the band, and its size is rough", "VASP supplied the band edges' small steps from the k-mesh to the true extrema, and the spin–orbit shift", "in choosing the cells, any more or less N than a stoichiometric face has was priced at whichever end of the semiconductor's range of chemical potentials favours it least", "the search could add or remove outer atoms, so the element that meets the contact needn't be the one that usually ends this face"], "electron_barrier_eV": 2.18, "hole_barrier_eV": 3.43, "hse06_band_gap_eV": 5.61, "interface_energy_J_per_m2": 1.92, "interface_energy_with_no_reservoir_J_per_m2": 2.04, "values_are": "means over the cells", "cells_without_a_result": 0, "barrier_standard_error_eV": 0.14, "barrier_standard_error_is": "from the 0.27 eV by which such a contact's cells usually scatter", "chemical_potentials_against_the_elements_eV": {"Al": -1.63, "N": -1.63, "Sc": -0.89, "Si": -0.89}, "cells": [{"contact_face": "(010)", "contact_strains_percent": [2.9, -2.9], "area_angstrom2": 58.5, "formula": "Al63N63Sc28Si28", "electron_barrier_eV": 2.22, "hole_barrier_eV": 3.38, "interface_energy_J_per_m2": 1.9, "rough_electron_barrier_at_the_opposite_face_eV": 3.02, "k_mesh": [4, 4, 1], "largest_force_eV_per_angstrom": 0.103, "relaxation_settled": true, "thickest_mixed_layer_angstrom": 0.0, "contact_atoms": 56, "contact_atoms_over_3.6_angstrom_from_the_semiconductors": 40, "structure_from_the_learned_potential": {"lattice_angstrom": [[-1.553, 8.069, 0.0], [-6.212, -5.38, 0.0], [-2.481, -1.985, 40.426]], "species": ["Sc", "Sc", "Sc", "Sc", "Si", "Si", "Si", "Si", "Si", "Si", "Si", "Si", "Sc", "Sc", "Sc", "Sc", "N", "N", "N", "N", "N", "N", "N", "Al", "Al", "Al", "Al", "Al", "Al", "Al", "N", "N", "N", "N", "N", "N", "N", "Al", "Al", "Al", "Al", "Al", "Al", "Al", "N", "N", "N", "N", "N", "N", "N", "Al", "Al", "Al", "Al", "Al", "Al", "Al", "N", "N", "N", "N", "N", "N", "N", "Al", "Al", "Al", "Al", "Al", "Al", "Al", "N", "N", "N", "N", "N", "N", "N", "Al", "Al", "Al", "Al", "Al", "Al", "Al", "N", "N", "N", "N", "N", "N", "N", "Al", "Al", "Al", "Al", "Al", "Al", "Al", "N", "N", "N", "N", "N", "N", "N", "Al", "Al", "Al", "Al", "Al", "Al", "Al", "N", "N", "N", "N", "N", "N", "N", "Al", "Al", "Al", "Al", "Al", "Al", "Al", "N", "N", "N", "N", "N", "N", "N", "Al", "Al", "Al", "Al", "Al", "Al", "Al", "Si", "Si", "Si", "Si", "Sc", "Sc", "Sc", "Sc", "Sc", "Sc", "Sc", "Sc", "Si", "Si", "Si", "Si", "Si", "Si", "Si", "Si", "Sc", "Sc", "Sc", "Sc", "Sc", "Sc", "Sc", "Sc", "Si", "Si", "Si", "Si", "Si", "Si", "Si", "Si", "Sc", "Sc", "Sc", "Sc"], "cartesian_positions_angstrom": [[-2.532, 5.031, -15.23], [-6.397, -3.061, -15.206], [-3.322, -0.336, -15.199], [-5.633, 2.335, -15.166], [-0.599, -0.356, -14.732], [-3.671, -3.023, -14.714], [-2.883, 2.344, -14.709], [-6.046, -0.346, -14.681], [-4.092, 3.658, -13.183], [-4.898, -1.733, -13.181], [-1.761, 0.957, -13.161], [-7.241, 1.008, -13.149], [-1.388, 3.577, -12.283], [-2.232, -1.77, -12.213], [-6.63, 3.676, -11.907], [-4.64, 0.84, -11.855], [-3.154, -0.025, -10.369], [-4.711, 2.57, -10.351], [-6.138, -0.014, -10.315], [-3.114, 5.457, -10.311], [-4.66, -2.849, -10.292], [-1.553, 2.801, -10.274], [-6.19, -5.304, -10.242], [-4.619, 4.413, -9.714], [-3.072, 1.812, -9.705], [-4.653, -1.028, -9.687], [-1.541, -0.816, -9.656], [-1.542, 4.587, -9.64], [-6.255, 1.76, -9.613], [-6.267, -3.535, -9.58], [-3.102, 1.79, -7.81], [-4.641, 4.459, -7.805], [-4.65, -0.928, -7.791], [-1.557, -0.879, -7.778], [-1.552, 4.51, -7.766], [-6.219, 1.782, -7.743], [-6.229, -3.572, -7.722], [-3.115, -0.0, -7.181], [-4.654, 2.68, -7.176], [-3.114, 5.39, -7.176], [-4.641, -2.709, -7.167], [-1.57, 2.709, -7.157], [-6.195, -0.014, -7.158], [-0.005, 0.004, -7.148], [-4.65, -2.696, -5.278], [-6.206, -0.007, -5.273], [-3.11, 0.002, -5.288], [-4.656, 2.686, -5.285], [-0.002, -0.002, -5.267], [-1.562, 2.695, -5.273], [-3.11, 5.383, -5.284], [-6.213, -3.584, -4.677], [-1.556, 4.488, -4.674], [-4.655, -0.902, -4.673], [-6.21, 1.79, -4.676], [-1.558, -0.895, -4.675], [-3.108, 1.791, -4.672], [-4.655, 4.478, -4.674], [-6.212, -3.586, -2.781], [-1.553, 4.483, -2.781], [-4.659, -0.897, -2.781], [-6.212, 1.793, -2.781], [-1.553, -0.897, -2.781], [-3.106, 1.793, -2.781], [-4.659, 4.483, -2.781], [-4.659, -2.69, -2.193], [-6.212, 0.0, -2.193], [-3.106, 0.0, -2.193], [-4.659, 2.69, -2.193], [0.0, 0.0, -2.193], [-1.553, 2.69, -2.193], [-3.106, 5.38, -2.193], [-4.659, -2.69, -0.294], [-6.212, 0.0, -0.294], [-3.106, 0.0, -0.294], [-4.659, 2.69, -0.294], [0.0, 0.0, -0.294], [-1.553, 2.69, -0.294], [-3.106, 5.38, -0.294], [-6.212, -3.586, 0.294], [-1.553, 4.483, 0.294], [-4.659, -0.897, 0.294], [-6.212, 1.793, 0.294], [-1.553, -0.897, 0.294], [-3.106, 1.793, 0.294], [-4.659, 4.483, 0.294], [-6.212, -3.586, 2.193], [-1.553, 4.483, 2.193], [-4.659, -0.897, 2.193], [-6.212, 1.793, 2.193], [-1.553, -0.897, 2.193], [-3.106, 1.793, 2.193], [-4.659, 4.483, 2.193], [-4.659, -2.69, 2.781], [-6.212, 0.0, 2.781], [-3.106, 0.0, 2.781], [-4.659, 2.69, 2.781], [0.0, 0.0, 2.781], [-1.553, 2.69, 2.781], [-3.106, 5.38, 2.781], [-4.664, -2.692, 4.694], [-6.216, 0.004, 4.688], [-3.102, -0.005, 4.689], [-4.662, 2.683, 4.694], [-0.001, 0.006, 4.687], [-1.549, 2.696, 4.691], [-3.099, 5.38, 4.69], [-6.218, -3.588, 5.274], [-1.548, 4.486, 5.276], [-4.665, -0.893, 5.253], [-6.224, 1.793, 5.267], [-1.544, -0.896, 5.264], [-3.098, 1.791, 5.252], [-4.655, 4.484, 5.248], [-4.65, 4.482, 7.152], [-3.09, 1.788, 7.159], [-4.668, -0.893, 7.162], [-1.534, -0.893, 7.179], [-6.233, 1.795, 7.19], [-1.543, 4.493, 7.206], [-6.226, -3.588, 7.205], [-4.653, 2.677, 7.683], [-4.652, -2.691, 7.704], [-3.102, -0.013, 7.708], [-3.11, 5.388, 7.743], [-1.566, 2.704, 7.764], [-6.198, 0.01, 7.77], [-0.007, 0.008, 7.791], [-4.639, 2.642, 9.567], [-4.632, -2.713, 9.604], [-3.106, -0.044, 9.601], [-3.134, 5.392, 9.662], [-1.594, 2.731, 9.722], [-6.171, 0.026, 9.74], [-0.013, 0.04, 9.801], [-4.659, 4.408, 10.183], [-3.132, 1.729, 10.223], [-4.624, -0.954, 10.254], [-6.212, -3.494, 10.28], [-1.56, 4.553, 10.308], [-6.175, 1.849, 10.311], [-1.583, -0.905, 10.353], [-5.093, 3.177, 12.509], [-2.739, 0.41, 12.533], [-5.728, -2.406, 12.591], [-1.876, 5.65, 12.631], [-6.253, -5.113, 12.996], [-2.276, 3.021, 13.066], [-5.418, 0.356, 13.09], [-3.014, -2.259, 13.135], [-5.018, 3.055, 15.278], [-5.794, -2.334, 15.302], [-2.687, 0.371, 15.301], [-1.907, 5.738, 15.32], [-3.075, -2.324, 15.889], [-6.181, -5.02, 15.85], [-5.397, 0.363, 15.869], [-2.304, 3.053, 15.871], [-3.463, 4.392, 17.479], [-6.569, 1.709, 17.466], [-4.24, -0.98, 17.481], [-1.133, 1.7, 17.467], [-4.63, -3.675, 18.059], [-1.52, -0.985, 18.069], [-6.957, -0.985, 18.066], [-3.852, 1.706, 18.064], [-3.463, 4.394, 20.229], [-6.569, 1.705, 20.224], [-4.24, -0.984, 20.23], [-1.134, 1.705, 20.224], [-4.629, -3.673, 20.816], [-1.52, -0.985, 20.823], [-6.959, -0.983, 20.823], [-3.85, 1.705, 20.817], [-5.016, 3.048, 22.411], [-1.909, 5.739, 22.428], [-5.793, -2.332, 22.419], [-2.687, 0.362, 22.418], [-6.182, -5.021, 22.98], [-3.073, -2.33, 22.977], [-2.297, 3.051, 22.99], [-5.406, 0.358, 22.984]]}, "structure_relaxed_in_r2scan": {"lattice_angstrom": [[-1.553, 8.069, 0.0], [-6.212, -5.38, 0.0], [-2.487, -2.017, 40.409]], "species": ["Sc", "Sc", "Sc", "Sc", "Si", "Si", "Si", "Si", "Si", "Si", "Si", "Si", "Sc", "Sc", "Sc", "Sc", "N", "N", "N", "N", "N", "N", "N", "Al", "Al", "Al", "Al", "Al", "Al", "Al", "N", "N", "N", "N", "N", "N", "N", "Al", "Al", "Al", "Al", "Al", "Al", "Al", "N", "N", "N", "N", "N", "N", "N", "Al", "Al", "Al", "Al", "Al", "Al", "Al", "N", "N", "N", "N", "N", "N", "N", "Al", "Al", "Al", "Al", "Al", "Al", "Al", "N", "N", "N", "N", "N", "N", "N", "Al", "Al", "Al", "Al", "Al", "Al", "Al", "N", "N", "N", "N", "N", "N", "N", "Al", "Al", "Al", "Al", "Al", "Al", "Al", "N", "N", "N", "N", "N", "N", "N", "Al", "Al", "Al", "Al", "Al", "Al", "Al", "N", "N", "N", "N", "N", "N", "N", "Al", "Al", "Al", "Al", "Al", "Al", "Al", "N", "N", "N", "N", "N", "N", "N", "Al", "Al", "Al", "Al", "Al", "Al", "Al", "Si", "Si", "Si", "Si", "Sc", "Sc", "Sc", "Sc", "Sc", "Sc", "Sc", "Sc", "Si", "Si", "Si", "Si", "Si", "Si", "Si", "Si", "Sc", "Sc", "Sc", "Sc", "Sc", "Sc", "Sc", "Sc", "Si", "Si", "Si", "Si", "Si", "Si", "Si", "Si", "Sc", "Sc", "Sc", "Sc"], "cartesian_positions_angstrom": [[-2.528, 5.038, -15.223], [-6.404, -3.044, -15.21], [-3.312, -0.336, -15.203], [-5.635, 2.347, -15.182], [-0.586, -0.346, -14.733], [-3.681, -3.023, -14.715], [-2.893, 2.344, -14.72], [-6.033, -0.336, -14.689], [-4.097, 3.669, -13.156], [-4.898, -1.719, -13.15], [-1.765, 0.972, -13.145], [-7.23, 1.014, -13.129], [-1.381, 3.583, -12.254], [-2.223, -1.771, -12.206], [-6.65, 3.68, -11.944], [-4.602, 0.884, -11.918], [-3.149, -0.029, -10.343], [-4.709, 2.58, -10.314], [-6.153, -0.018, -10.265], [-3.114, 5.454, -10.29], [-4.665, -2.83, -10.247], [-1.553, 2.799, -10.239], [-6.185, -5.301, -10.206], [-4.628, 4.418, -9.718], [-3.075, 1.807, -9.706], [-4.656, -1.012, -9.697], [-1.535, -0.814, -9.652], [-1.546, 4.586, -9.625], [-6.248, 1.761, -9.622], [-6.262, -3.535, -9.576], [-3.1, 1.789, -7.79], [-4.638, 4.458, -7.785], [-4.65, -0.925, -7.771], [-1.557, -0.88, -7.758], [-1.556, 4.51, -7.737], [-6.219, 1.783, -7.727], [-6.229, -3.571, -7.699], [-3.116, -0.001, -7.185], [-4.653, 2.679, -7.183], [-3.117, 5.391, -7.175], [-4.639, -2.708, -7.179], [-1.57, 2.708, -7.161], [-6.194, -0.013, -7.167], [-0.003, 0.004, -7.158], [-4.651, -2.696, -5.27], [-6.206, -0.007, -5.264], [-3.108, 0.003, -5.276], [-4.656, 2.687, -5.275], [-0.002, -0.002, -5.259], [-1.562, 2.695, -5.262], [-3.11, 5.385, -5.27], [-6.213, -3.584, -4.688], [-1.555, 4.488, -4.683], [-4.655, -0.902, -4.684], [-6.21, 1.79, -4.686], [-1.557, -0.893, -4.682], [-3.109, 1.793, -4.68], [-4.656, 4.479, -4.683], [-6.212, -3.586, -2.781], [-1.553, 4.483, -2.781], [-4.659, -0.897, -2.781], [-6.212, 1.793, -2.781], [-1.553, -0.897, -2.781], [-3.106, 1.793, -2.781], [-4.659, 4.483, -2.781], [-4.659, -2.69, -2.193], [-6.212, 0.0, -2.193], [-3.106, 0.0, -2.193], [-4.659, 2.69, -2.193], [0.0, 0.0, -2.193], [-1.553, 2.69, -2.193], [-3.106, 5.38, -2.193], [-4.659, -2.69, -0.294], [-6.212, 0.0, -0.294], [-3.106, 0.0, -0.294], [-4.659, 2.69, -0.294], [0.0, 0.0, -0.294], [-1.553, 2.69, -0.294], [-3.106, 5.38, -0.294], [-6.212, -3.586, 0.294], [-1.553, 4.483, 0.294], [-4.659, -0.897, 0.294], [-6.212, 1.793, 0.294], [-1.553, -0.897, 0.294], [-3.106, 1.793, 0.294], [-4.659, 4.483, 0.294], [-6.212, -3.586, 2.193], [-1.553, 4.483, 2.193], [-4.659, -0.897, 2.193], [-6.212, 1.793, 2.193], [-1.553, -0.897, 2.193], [-3.106, 1.793, 2.193], [-4.659, 4.483, 2.193], [-4.659, -2.69, 2.781], [-6.212, 0.0, 2.781], [-3.106, 0.0, 2.781], [-4.659, 2.69, 2.781], [0.0, 0.0, 2.781], [-1.553, 2.69, 2.781], [-3.106, 5.38, 2.781], [-4.663, -2.69, 4.687], [-6.215, 0.005, 4.684], [-3.102, -0.002, 4.684], [-4.661, 2.687, 4.687], [0.001, 0.007, 4.682], [-1.548, 2.698, 4.686], [-3.099, 5.381, 4.684], [-6.218, -3.586, 5.281], [-1.548, 4.487, 5.283], [-4.664, -0.892, 5.258], [-6.222, 1.795, 5.273], [-1.543, -0.894, 5.268], [-3.097, 1.795, 5.257], [-4.654, 4.486, 5.255], [-4.65, 4.484, 7.147], [-3.088, 1.793, 7.15], [-4.668, -0.891, 7.154], [-1.533, -0.893, 7.169], [-6.231, 1.8, 7.183], [-1.544, 4.496, 7.2], [-6.224, -3.582, 7.199], [-4.65, 2.68, 7.704], [-4.648, -2.688, 7.728], [-3.1, -0.008, 7.718], [-3.112, 5.391, 7.766], [-1.566, 2.707, 7.791], [-6.196, 0.013, 7.79], [-0.007, 0.012, 7.813], [-4.63, 2.639, 9.571], [-4.626, -2.712, 9.611], [-3.106, -0.042, 9.587], [-3.137, 5.39, 9.669], [-1.587, 2.736, 9.728], [-6.172, 0.023, 9.73], [-0.007, 0.044, 9.785], [-4.661, 4.4, 10.196], [-3.121, 1.72, 10.235], [-4.623, -0.951, 10.267], [-6.204, -3.489, 10.299], [-1.558, 4.561, 10.321], [-6.176, 1.843, 10.315], [-1.582, -0.895, 10.348], [-5.092, 3.15, 12.506], [-2.729, 0.392, 12.523], [-5.764, -2.405, 12.584], [-1.884, 5.628, 12.614], [-6.246, -5.135, 13.004], [-2.288, 3.009, 13.078], [-5.417, 0.341, 13.083], [-3.038, -2.265, 13.114], [-5.016, 3.029, 15.276], [-5.808, -2.344, 15.287], [-2.69, 0.352, 15.288], [-1.928, 5.734, 15.302], [-3.085, -2.34, 15.861], [-6.189, -5.033, 15.823], [-5.407, 0.35, 15.846], [-2.312, 3.037, 15.852], [-3.473, 4.385, 17.466], [-6.577, 1.696, 17.451], [-4.249, -0.992, 17.47], [-1.138, 1.69, 17.451], [-4.636, -3.685, 18.022], [-1.528, -0.996, 18.026], [-6.966, -0.994, 18.026], [-3.858, 1.693, 18.026], [-3.469, 4.381, 20.228], [-6.572, 1.693, 20.223], [-4.245, -0.997, 20.229], [-1.139, 1.693, 20.22], [-4.633, -3.685, 20.787], [-1.527, -0.996, 20.793], [-6.964, -0.996, 20.794], [-3.856, 1.693, 20.788], [-5.02, 3.037, 22.411], [-1.914, 5.727, 22.423], [-5.796, -2.342, 22.417], [-2.692, 0.349, 22.414], [-6.186, -5.031, 22.949], [-3.081, -2.341, 22.946], [-2.304, 3.04, 22.957], [-5.41, 0.35, 22.953]]}}, {"contact_face": "(010)", "contact_strains_percent": [2.3, -6.9], "area_angstrom2": 41.8, "formula": "Al45N45Sc21Si21", "electron_barrier_eV": 2.27, "hole_barrier_eV": 3.34, "interface_energy_J_per_m2": 1.91, "rough_electron_barrier_at_the_opposite_face_eV": 3.06, "k_mesh": [6, 4, 1], "largest_force_eV_per_angstrom": 0.076, "relaxation_settled": true, "thickest_mixed_layer_angstrom": 0.0, "contact_atoms": 42, "contact_atoms_over_3.6_angstrom_from_the_semiconductors": 30, "structure_from_the_learned_potential": {"lattice_angstrom": [[0.0, 5.38, 0.0], [-7.765, -2.69, 0.0], [-0.712, -2.104, 40.669]], "species": ["Sc", "Sc", "Sc", "Si", "Si", "Si", "Si", "Si", "Si", "Sc", "Sc", "Sc", "N", "N", "N", "N", "N", "Al", "Al", "Al", "Al", "Al", "N", "N", "N", "N", "N", "Al", "Al", "Al", "Al", "Al", "N", "N", "N", "N", "N", "Al", "Al", "Al", "Al", "Al", "N", "N", "N", "N", "N", "Al", "Al", "Al", "Al", "Al", "N", "N", "N", "N", "N", "Al", "Al", "Al", "Al", "Al", "N", "N", "N", "N", "N", "Al", "Al", "Al", "Al", "Al", "N", "N", "N", "N", "N", "Al", "Al", "Al", "Al", "Al", "N", "N", "N", "N", "N", "Al", "Al", "Al", "Al", "Al", "N", "N", "N", "N", "N", "Al", "Al", "Al", "Al", "Al", "Si", "Si", "Si", "Sc", "Sc", "Sc", "Sc", "Sc", "Sc", "Si", "Si", "Si", "Si", "Si", "Si", "Sc", "Sc", "Sc", "Sc", "Sc", "Sc", "Si", "Si", "Si", "Si", "Si", "Si", "Sc", "Sc", "Sc"], "cartesian_positions_angstrom": [[-2.864, -0.282, -15.35], [-5.453, 2.415, -15.343], [-0.274, 2.418, -15.34], [-2.87, 2.403, -14.668], [-5.451, -0.274, -14.666], [-0.281, 5.121, -14.643], [-1.56, 3.732, -13.226], [-4.146, 1.06, -13.187], [-6.728, -1.61, -13.185], [-4.104, 3.714, -12.179], [-6.786, 1.023, -12.166], [-1.577, 0.926, -11.904], [-0.036, 5.328, -10.382], [-3.07, -0.041, -10.356], [-1.556, 2.521, -10.315], [-6.211, 0.107, -10.26], [-4.662, 2.801, -10.259], [-1.555, 4.354, -9.718], [-7.714, -0.924, -9.677], [-3.162, 1.772, -9.668], [-6.2, 1.892, -9.613], [-4.668, -0.798, -9.61], [-1.552, 4.454, -7.811], [-7.751, -0.912, -7.788], [-3.12, 1.782, -7.781], [-6.214, 1.817, -7.75], [-4.658, -0.873, -7.747], [-1.552, 2.671, -7.186], [-3.089, -0.006, -7.167], [-0.017, 5.372, -7.166], [-6.218, 0.012, -7.157], [-4.654, 2.702, -7.154], [-6.216, 0.002, -5.273], [-3.098, -0.003, -5.279], [-4.656, 2.692, -5.271], [-0.007, -0.003, -5.279], [-1.553, 2.685, -5.291], [-0.003, 1.791, -4.675], [-4.658, -0.893, -4.675], [-6.214, 1.796, -4.674], [-1.553, 4.476, -4.673], [-3.103, 1.791, -4.675], [0.0, 1.793, -2.781], [-4.659, -0.897, -2.781], [-6.212, 1.793, -2.781], [-1.553, 4.483, -2.781], [-3.106, 1.793, -2.781], [-6.212, 0.0, -2.193], [-3.106, 0.0, -2.193], [-4.659, 2.69, -2.193], [0.0, 0.0, -2.193], [-1.553, 2.69, -2.193], [-6.212, 0.0, -0.294], [-3.106, 0.0, -0.294], [-4.659, 2.69, -0.294], [0.0, 0.0, -0.294], [-1.553, 2.69, -0.294], [0.0, 1.793, 0.294], [-4.659, -0.897, 0.294], [-6.212, 1.793, 0.294], [-1.553, 4.483, 0.294], [-3.106, 1.793, 0.294], [0.0, 1.793, 2.193], [-4.659, -0.897, 2.193], [-6.212, 1.793, 2.193], [-1.553, 4.483, 2.193], [-3.106, 1.793, 2.193], [-6.212, 0.0, 2.781], [-3.106, 0.0, 2.781], [-4.659, 2.69, 2.781], [0.0, 0.0, 2.781], [-1.553, 2.69, 2.781], [-6.211, -0.005, 4.689], [-3.099, 0.007, 4.689], [-4.651, 2.688, 4.691], [-0.006, -0.003, 4.691], [-1.56, 2.696, 4.689], [-0.011, 1.794, 5.252], [-4.647, -0.895, 5.254], [-6.211, 1.794, 5.249], [-1.56, 4.483, 5.28], [-3.098, 1.793, 5.281], [-6.21, 1.794, 7.154], [-0.017, 1.794, 7.156], [-4.638, -0.895, 7.159], [-1.569, 4.486, 7.21], [-3.088, 1.797, 7.213], [-6.211, -0.018, 7.676], [0.001, 5.384, 7.72], [-4.659, 2.696, 7.726], [-1.536, 2.7, 7.791], [-3.118, 0.011, 7.792], [-6.214, -0.06, 9.554], [-7.744, 2.685, 9.627], [-4.681, 2.692, 9.634], [-1.512, 2.724, 9.77], [-3.141, 0.036, 9.775], [-6.214, 1.715, 10.139], [-7.717, -0.931, 10.302], [-3.115, 1.87, 10.321], [-1.542, 4.555, 10.323], [-4.707, -0.921, 10.309], [-6.169, 0.393, 12.414], [-0.987, 0.269, 12.616], [-3.582, 2.934, 12.63], [-3.576, 0.254, 13.051], [-0.991, 2.965, 13.068], [-6.166, 3.066, 13.13], [-6.161, 0.331, 15.28], [-0.989, 0.309, 15.311], [-3.571, 3.002, 15.314], [-6.163, 3.02, 15.963], [-3.582, 0.312, 15.958], [-0.978, 3.0, 15.962], [-4.871, -1.019, 17.513], [-2.279, 1.657, 17.514], [-7.454, 1.658, 17.512], [-4.866, 1.668, 18.195], [-2.279, 4.347, 18.196], [-7.456, -1.031, 18.201], [-4.865, -1.029, 20.294], [-2.278, 1.658, 20.292], [-7.454, 1.659, 20.293], [-4.866, 1.66, 20.979], [-2.277, 4.349, 20.981], [-7.455, -1.03, 20.982], [-3.572, 3.003, 22.524], [-0.984, 0.319, 22.529], [-6.16, 0.315, 22.526], [-3.572, 0.312, 23.206], [-0.982, 3.009, 23.212], [-6.161, 3.004, 23.206]]}, "structure_relaxed_in_r2scan": {"lattice_angstrom": [[0.0, 5.38, 0.0], [-7.765, -2.69, 0.0], [-0.72, -2.117, 40.609]], "species": ["Sc", "Sc", "Sc", "Si", "Si", "Si", "Si", "Si", "Si", "Sc", "Sc", "Sc", "N", "N", "N", "N", "N", "Al", "Al", "Al", "Al", "Al", "N", "N", "N", "N", "N", "Al", "Al", "Al", "Al", "Al", "N", "N", "N", "N", "N", "Al", "Al", "Al", "Al", "Al", "N", "N", "N", "N", "N", "Al", "Al", "Al", "Al", "Al", "N", "N", "N", "N", "N", "Al", "Al", "Al", "Al", "Al", "N", "N", "N", "N", "N", "Al", "Al", "Al", "Al", "Al", "N", "N", "N", "N", "N", "Al", "Al", "Al", "Al", "Al", "N", "N", "N", "N", "N", "Al", "Al", "Al", "Al", "Al", "N", "N", "N", "N", "N", "Al", "Al", "Al", "Al", "Al", "Si", "Si", "Si", "Sc", "Sc", "Sc", "Sc", "Sc", "Sc", "Si", "Si", "Si", "Si", "Si", "Si", "Sc", "Sc", "Sc", "Sc", "Sc", "Sc", "Si", "Si", "Si", "Si", "Si", "Si", "Sc", "Sc", "Sc"], "cartesian_positions_angstrom": [[-2.86, -0.277, -15.3], [-5.447, 2.414, -15.298], [-0.267, 2.423, -15.295], [-2.862, 2.409, -14.652], [-5.45, -0.274, -14.645], [-0.274, 5.123, -14.644], [-1.548, 3.739, -13.187], [-4.135, 1.058, -13.153], [-6.722, -1.618, -13.146], [-4.107, 3.703, -12.183], [-6.781, 1.012, -12.169], [-1.585, 0.959, -11.953], [-0.031, 5.331, -10.333], [-3.074, -0.041, -10.317], [-1.556, 2.539, -10.283], [-6.213, 0.104, -10.226], [-4.66, 2.796, -10.228], [-1.555, 4.367, -9.722], [-7.719, -0.923, -9.681], [-3.156, 1.772, -9.672], [-6.199, 1.888, -9.609], [-4.671, -0.802, -9.608], [-1.552, 4.456, -7.786], [-7.752, -0.911, -7.765], [-3.121, 1.782, -7.76], [-6.213, 1.818, -7.725], [-4.659, -0.872, -7.725], [-1.553, 2.671, -7.195], [-3.09, -0.006, -7.174], [-0.016, 5.374, -7.173], [-6.219, 0.013, -7.165], [-4.653, 2.704, -7.162], [-6.216, 0.003, -5.263], [-3.1, -0.002, -5.268], [-4.656, 2.693, -5.261], [-0.007, -0.001, -5.268], [-1.553, 2.686, -5.28], [-0.003, 1.792, -4.685], [-4.658, -0.892, -4.685], [-6.214, 1.797, -4.685], [-1.553, 4.477, -4.684], [-3.104, 1.792, -4.685], [0.0, 1.793, -2.781], [-4.659, -0.897, -2.781], [-6.212, 1.793, -2.781], [-1.553, 4.483, -2.781], [-3.106, 1.793, -2.781], [-6.212, 0.0, -2.193], [-3.106, 0.0, -2.193], [-4.659, 2.69, -2.193], [0.0, 0.0, -2.193], [-1.553, 2.69, -2.193], [-6.212, 0.0, -0.294], [-3.106, 0.0, -0.294], [-4.659, 2.69, -0.294], [0.0, 0.0, -0.294], [-1.553, 2.69, -0.294], [0.0, 1.793, 0.294], [-4.659, -0.897, 0.294], [-6.212, 1.793, 0.294], [-1.553, 4.483, 0.294], [-3.106, 1.793, 0.294], [0.0, 1.793, 2.193], [-4.659, -0.897, 2.193], [-6.212, 1.793, 2.193], [-1.553, 4.483, 2.193], [-3.106, 1.793, 2.193], [-6.212, 0.0, 2.781], [-3.106, 0.0, 2.781], [-4.659, 2.69, 2.781], [0.0, 0.0, 2.781], [-1.553, 2.69, 2.781], [-6.211, -0.001, 4.684], [-3.101, 0.009, 4.686], [-4.652, 2.689, 4.685], [-0.006, -0.001, 4.685], [-1.558, 2.698, 4.685], [-0.01, 1.796, 5.256], [-4.647, -0.894, 5.258], [-6.211, 1.798, 5.254], [-1.56, 4.485, 5.285], [-3.099, 1.796, 5.286], [-6.21, 1.798, 7.148], [-0.019, 1.797, 7.15], [-4.638, -0.892, 7.153], [-1.565, 4.49, 7.204], [-3.094, 1.8, 7.206], [-6.212, -0.014, 7.687], [0.005, 5.389, 7.743], [-4.663, 2.7, 7.746], [-1.539, 2.702, 7.806], [-3.117, 0.012, 7.808], [-6.213, -0.055, 9.545], [-7.735, 2.685, 9.635], [-4.687, 2.692, 9.643], [-1.522, 2.722, 9.754], [-3.131, 0.036, 9.762], [-6.212, 1.708, 10.157], [-7.72, -0.922, 10.303], [-3.117, 1.869, 10.325], [-1.535, 4.551, 10.327], [-4.701, -0.91, 10.294], [-6.18, 0.418, 12.406], [-0.992, 0.228, 12.608], [-3.576, 2.9, 12.625], [-3.578, 0.213, 13.049], [-0.996, 2.915, 13.064], [-6.167, 3.095, 13.107], [-6.17, 0.306, 15.28], [-0.986, 0.296, 15.3], [-3.575, 2.988, 15.304], [-6.169, 3.0, 15.924], [-3.579, 0.297, 15.92], [-0.981, 2.981, 15.931], [-4.873, -1.035, 17.498], [-2.282, 1.644, 17.49], [-7.456, 1.64, 17.493], [-4.87, 1.65, 18.151], [-2.28, 4.337, 18.154], [-7.461, -1.05, 18.161], [-4.868, -1.042, 20.286], [-2.281, 1.652, 20.288], [-7.459, 1.648, 20.287], [-4.869, 1.649, 20.94], [-2.281, 4.342, 20.941], [-7.457, -1.04, 20.945], [-3.575, 2.994, 22.515], [-0.987, 0.307, 22.517], [-6.163, 0.303, 22.516], [-3.574, 0.306, 23.162], [-0.986, 2.999, 23.162], [-6.161, 2.994, 23.162]]}}, {"contact_face": "(111)", "contact_strains_percent": [6.2, -0.9], "area_angstrom2": 58.5, "formula": "Al63N63Sc20Si19", "electron_barrier_eV": 2.15, "hole_barrier_eV": 3.46, "interface_energy_J_per_m2": 1.91, "rough_electron_barrier_at_the_opposite_face_eV": 2.63, "k_mesh": [6, 4, 1], "largest_force_eV_per_angstrom": 0.107, "relaxation_settled": true, "thickest_mixed_layer_angstrom": 0.0, "contact_atoms": 39, "contact_atoms_over_3.6_angstrom_from_the_semiconductors": 24, "structure_from_the_learned_potential": {"lattice_angstrom": [[0.0, 5.38, 0.0], [-10.871, -2.69, 0.0], [2.095, 3.04, 35.469]], "species": ["Sc", "Sc", "Sc", "Sc", "Si", "Si", "Si", "Si", "Sc", "Sc", "Sc", "Si", "Sc", "N", "N", "N", "N", "N", "N", "N", "Al", "Al", "Al", "Al", "Al", "Al", "Al", "N", "N", "N", "N", "N", "N", "N", "Al", "Al", "Al", "Al", "Al", "Al", "Al", "N", "N", "N", "N", "N", "N", "N", "Al", "Al", "Al", "Al", "Al", "Al", "Al", "N", "N", "N", "N", "N", "N", "N", "Al", "Al", "Al", "Al", "Al", "Al", "Al", "N", "N", "N", "N", "N", "N", "N", "Al", "Al", "Al", "Al", "Al", "Al", "Al", "N", "N", "N", "N", "N", "N", "N", "Al", "Al", "Al", "Al", "Al", "Al", "Al", "N", "N", "N", "N", "N", "N", "N", "Al", "Al", "Al", "Al", "Al", "Al", "Al", "N", "N", "N", "N", "N", "N", "N", "Al", "Al", "Al", "Al", "Al", "Al", "Al", "N", "N", "N", "N", "N", "N", "N", "Al", "Al", "Al", "Al", "Al", "Al", "Al", "Si", "Si", "Sc", "Sc", "Si", "Sc", "Sc", "Si", "Si", "Si", "Sc", "Sc", "Sc", "Sc", "Si", "Si", "Si", "Si", "Sc", "Sc", "Sc", "Sc", "Si", "Si", "Si", "Si"], "cartesian_positions_angstrom": [[-1.006, 2.419, -15.3], [-6.446, 1.022, -15.156], [-3.132, -0.272, -14.714], [-8.631, -1.538, -14.707], [-3.823, 2.429, -14.568], [-9.203, 1.158, -14.405], [-10.416, -0.241, -12.989], [-4.902, 1.102, -12.936], [-0.17, 5.222, -12.523], [-2.258, 2.624, -12.276], [-5.511, 3.684, -12.252], [-3.103, -0.065, -11.948], [-7.833, 0.868, -11.776], [-6.263, -0.07, -10.401], [-7.734, 2.555, -10.392], [-0.004, 5.372, -10.356], [-9.204, 0.023, -10.274], [-4.675, 2.768, -10.274], [-1.606, 2.715, -10.259], [-3.131, 0.047, -10.16], [-10.843, -0.869, -9.798], [-6.156, 1.758, -9.679], [-7.764, -1.028, -9.674], [-9.353, 1.797, -9.646], [-1.525, 4.497, -9.641], [-4.702, -0.874, -9.596], [-3.148, 1.87, -9.59], [-10.866, -0.89, -7.85], [-6.207, 1.769, -7.796], [-7.752, -0.939, -7.794], [-9.321, 1.802, -7.78], [-1.551, 4.5, -7.769], [-4.67, -0.884, -7.741], [-3.117, 1.806, -7.736], [-9.32, -0.014, -7.209], [-1.533, 2.695, -7.182], [-10.869, -2.664, -7.177], [-7.762, 2.666, -7.16], [-6.229, -0.011, -7.15], [-3.103, 0.008, -7.142], [-4.671, 2.691, -7.143], [-9.317, -0.005, -5.306], [-6.22, -0.001, -5.272], [-7.763, 2.682, -5.28], [-3.106, -0.0, -5.266], [-4.666, 2.689, -5.268], [0.003, 0.006, -5.287], [-1.545, 2.691, -5.288], [0.003, 1.795, -4.676], [-7.772, -0.901, -4.675], [-9.32, 1.787, -4.682], [-4.662, -0.896, -4.668], [-6.215, 1.79, -4.664], [-1.548, 4.484, -4.676], [-3.102, 1.797, -4.674], [0.0, 1.793, -2.781], [-7.765, -0.897, -2.781], [-9.318, 1.793, -2.781], [-4.659, -0.897, -2.781], [-6.212, 1.793, -2.781], [-1.553, 4.483, -2.781], [-3.106, 1.793, -2.781], [-9.318, 0.0, -2.193], [-6.212, 0.0, -2.193], [-7.765, 2.69, -2.193], [-3.106, 0.0, -2.193], [-4.659, 2.69, -2.193], [0.0, 0.0, -2.193], [-1.553, 2.69, -2.193], [-9.318, 0.0, -0.294], [-6.212, 0.0, -0.294], [-7.765, 2.69, -0.294], [-3.106, 0.0, -0.294], [-4.659, 2.69, -0.294], [0.0, 0.0, -0.294], [-1.553, 2.69, -0.294], [0.0, 1.793, 0.294], [-7.765, -0.897, 0.294], [-9.318, 1.793, 0.294], [-4.659, -0.897, 0.294], [-6.212, 1.793, 0.294], [-1.553, 4.483, 0.294], [-3.106, 1.793, 0.294], [0.0, 1.793, 2.193], [-7.765, -0.897, 2.193], [-9.318, 1.793, 2.193], [-4.659, -0.897, 2.193], [-6.212, 1.793, 2.193], [-1.553, 4.483, 2.193], [-3.106, 1.793, 2.193], [-9.318, 0.0, 2.781], [-6.212, 0.0, 2.781], [-7.765, 2.69, 2.781], [-3.106, 0.0, 2.781], [-4.659, 2.69, 2.781], [0.0, 0.0, 2.781], [-1.553, 2.69, 2.781], [-9.324, -0.008, 4.682], [-6.208, 0.006, 4.687], [-7.763, 2.693, 4.685], [-3.103, -0.001, 4.698], [-4.648, 2.694, 4.706], [-0.013, -0.003, 4.7], [-1.554, 2.689, 4.695], [-0.006, 1.793, 5.264], [-7.763, -0.888, 5.244], [-9.32, 1.788, 5.234], [-4.658, -0.885, 5.264], [-6.209, 1.799, 5.253], [-1.563, 4.472, 5.279], [-3.093, 1.787, 5.272], [-9.316, 1.781, 7.127], [-7.759, -0.876, 7.151], [-6.207, 1.816, 7.171], [-4.664, -0.871, 7.19], [-0.006, 1.786, 7.192], [-3.08, 1.778, 7.206], [-1.574, 4.454, 7.225], [-7.79, 2.709, 7.68], [-4.636, 2.704, 7.698], [-10.858, 2.663, 7.703], [-6.226, 0.029, 7.732], [-9.313, 0.003, 7.722], [-3.116, -0.006, 7.788], [-1.542, 2.664, 7.8], [-7.813, 2.732, 9.575], [-10.835, 2.618, 9.589], [-4.608, 2.722, 9.596], [-9.315, -0.009, 9.636], [-6.241, 0.101, 9.692], [-3.135, -0.018, 9.775], [-1.526, 2.622, 9.862], [-6.22, 1.949, 10.088], [-1.519, 4.484, 10.265], [-4.747, -0.901, 10.268], [-10.776, -1.018, 10.235], [-9.292, 1.765, 10.277], [-7.776, -0.886, 10.277], [-3.166, 1.785, 10.347], [-5.985, 3.412, 12.349], [-0.634, -0.117, 12.511], [-6.595, 0.684, 12.681], [-1.228, 2.522, 12.7], [-9.483, 1.086, 12.959], [-3.366, -0.453, 13.1], [-8.859, -1.653, 13.11], [-3.938, 2.202, 13.083], [-5.188, 0.996, 14.968], [-10.678, -0.311, 15.012], [-5.893, 3.687, 15.117], [-0.456, 5.061, 15.165], [-8.094, 1.099, 15.556], [-2.63, 2.42, 15.645], [-3.29, -0.272, 15.836], [-8.702, -1.573, 15.815], [-4.468, 3.892, 17.546], [-9.886, 2.558, 17.49], [-10.54, -0.123, 17.718], [-5.106, 1.212, 17.73], [-7.273, -1.38, 18.224], [-1.86, -0.066, 18.19], [-2.527, 2.622, 18.418], [-7.935, 1.319, 18.361], [-3.686, 1.363, 20.178], [-9.081, 0.057, 20.086]]}, "structure_relaxed_in_r2scan": {"lattice_angstrom": [[0.0, 5.38, 0.0], [-10.871, -2.69, 0.0], [2.099, 3.027, 35.458]], "species": ["Sc", "Sc", "Sc", "Sc", "Si", "Si", "Si", "Si", "Sc", "Sc", "Sc", "Si", "Sc", "N", "N", "N", "N", "N", "N", "N", "Al", "Al", "Al", "Al", "Al", "Al", "Al", "N", "N", "N", "N", "N", "N", "N", "Al", "Al", "Al", "Al", "Al", "Al", "Al", "N", "N", "N", "N", "N", "N", "N", "Al", "Al", "Al", "Al", "Al", "Al", "Al", "N", "N", "N", "N", "N", "N", "N", "Al", "Al", "Al", "Al", "Al", "Al", "Al", "N", "N", "N", "N", "N", "N", "N", "Al", "Al", "Al", "Al", "Al", "Al", "Al", "N", "N", "N", "N", "N", "N", "N", "Al", "Al", "Al", "Al", "Al", "Al", "Al", "N", "N", "N", "N", "N", "N", "N", "Al", "Al", "Al", "Al", "Al", "Al", "Al", "N", "N", "N", "N", "N", "N", "N", "Al", "Al", "Al", "Al", "Al", "Al", "Al", "N", "N", "N", "N", "N", "N", "N", "Al", "Al", "Al", "Al", "Al", "Al", "Al", "Si", "Si", "Sc", "Sc", "Si", "Sc", "Sc", "Si", "Si", "Si", "Sc", "Sc", "Sc", "Sc", "Si", "Si", "Si", "Si", "Sc", "Sc", "Sc", "Sc", "Si", "Si", "Si", "Si"], "cartesian_positions_angstrom": [[-0.972, 2.442, -15.271], [-6.418, 1.033, -15.118], [-3.119, -0.251, -14.683], [-8.631, -1.506, -14.684], [-3.796, 2.452, -14.545], [-9.166, 1.189, -14.409], [-10.369, -0.201, -12.949], [-4.881, 1.141, -12.883], [-0.164, 5.257, -12.52], [-2.246, 2.65, -12.276], [-5.49, 3.737, -12.301], [-3.068, -0.049, -11.924], [-7.867, 0.88, -11.82], [-6.261, -0.077, -10.366], [-7.74, 2.569, -10.369], [-0.006, 5.379, -10.326], [-9.214, 0.026, -10.206], [-4.674, 2.762, -10.216], [-1.605, 2.716, -10.234], [-3.138, 0.04, -10.114], [-10.845, -0.864, -9.798], [-6.168, 1.755, -9.694], [-7.766, -1.022, -9.681], [-9.348, 1.804, -9.649], [-1.526, 4.498, -9.644], [-4.708, -0.882, -9.595], [-3.147, 1.866, -9.591], [-10.871, -0.892, -7.82], [-6.211, 1.764, -7.777], [-7.748, -0.941, -7.77], [-9.323, 1.805, -7.757], [-1.551, 4.498, -7.747], [-4.67, -0.883, -7.715], [-3.116, 1.806, -7.714], [-9.317, -0.014, -7.228], [-1.534, 2.694, -7.187], [-10.87, -2.665, -7.18], [-7.76, 2.666, -7.167], [-6.229, -0.012, -7.153], [-3.104, 0.007, -7.151], [-4.676, 2.689, -7.158], [-9.316, -0.003, -5.298], [-6.22, -0.002, -5.259], [-7.762, 2.681, -5.269], [-3.106, -0.001, -5.257], [-4.667, 2.689, -5.26], [0.001, 0.006, -5.274], [-1.547, 2.691, -5.275], [0.005, 1.797, -4.687], [-7.774, -0.901, -4.686], [-9.32, 1.787, -4.692], [-4.662, -0.896, -4.679], [-6.215, 1.79, -4.673], [-1.548, 4.483, -4.684], [-3.103, 1.797, -4.685], [0.0, 1.793, -2.781], [-7.765, -0.897, -2.781], [-9.318, 1.793, -2.781], [-4.659, -0.897, -2.781], [-6.212, 1.793, -2.781], [-1.553, 4.483, -2.781], [-3.106, 1.793, -2.781], [-9.318, 0.0, -2.193], [-6.212, 0.0, -2.193], [-7.765, 2.69, -2.193], [-3.106, 0.0, -2.193], [-4.659, 2.69, -2.193], [0.0, 0.0, -2.193], [-1.553, 2.69, -2.193], [-9.318, 0.0, -0.294], [-6.212, 0.0, -0.294], [-7.765, 2.69, -0.294], [-3.106, 0.0, -0.294], [-4.659, 2.69, -0.294], [0.0, 0.0, -0.294], [-1.553, 2.69, -0.294], [0.0, 1.793, 0.294], [-7.765, -0.897, 0.294], [-9.318, 1.793, 0.294], [-4.659, -0.897, 0.294], [-6.212, 1.793, 0.294], [-1.553, 4.483, 0.294], [-3.106, 1.793, 0.294], [0.0, 1.793, 2.193], [-7.765, -0.897, 2.193], [-9.318, 1.793, 2.193], [-4.659, -0.897, 2.193], [-6.212, 1.793, 2.193], [-1.553, 4.483, 2.193], [-3.106, 1.793, 2.193], [-9.318, 0.0, 2.781], [-6.212, 0.0, 2.781], [-7.765, 2.69, 2.781], [-3.106, 0.0, 2.781], [-4.659, 2.69, 2.781], [0.0, 0.0, 2.781], [-1.553, 2.69, 2.781], [-9.321, -0.005, 4.674], [-6.208, 0.006, 4.677], [-7.761, 2.694, 4.676], [-3.103, -0.001, 4.69], [-4.648, 2.694, 4.695], [-0.012, -0.003, 4.69], [-1.552, 2.689, 4.683], [-0.005, 1.795, 5.272], [-7.761, -0.888, 5.255], [-9.319, 1.79, 5.243], [-4.658, -0.886, 5.275], [-6.208, 1.797, 5.262], [-1.562, 4.47, 5.29], [-3.091, 1.788, 5.281], [-9.314, 1.789, 7.122], [-7.757, -0.876, 7.148], [-6.205, 1.81, 7.161], [-4.668, -0.875, 7.183], [-0.003, 1.79, 7.178], [-3.079, 1.778, 7.193], [-1.572, 4.451, 7.214], [-7.782, 2.709, 7.707], [-4.634, 2.699, 7.722], [-10.86, 2.669, 7.723], [-6.225, 0.027, 7.771], [-9.312, 0.008, 7.745], [-3.116, -0.006, 7.81], [-1.539, 2.659, 7.837], [-7.792, 2.73, 9.582], [-10.851, 2.639, 9.583], [-4.606, 2.71, 9.592], [-9.309, 0.013, 9.629], [-6.234, 0.089, 9.709], [-3.134, -0.018, 9.749], [-1.52, 2.624, 9.842], [-6.209, 1.946, 10.136], [-1.527, 4.488, 10.279], [-4.728, -0.914, 10.299], [-10.753, -1.004, 10.286], [-9.298, 1.791, 10.282], [-7.788, -0.888, 10.313], [-3.159, 1.779, 10.371], [-6.033, 3.385, 12.399], [-0.719, -0.191, 12.548], [-6.62, 0.648, 12.707], [-1.253, 2.45, 12.728], [-9.522, 1.037, 12.921], [-3.401, -0.467, 13.136], [-8.91, -1.68, 13.085], [-3.98, 2.195, 13.076], [-5.214, 0.994, 14.976], [-10.687, -0.287, 15.011], [-5.89, 3.689, 15.119], [-0.448, 5.092, 15.154], [-8.128, 1.104, 15.573], [-2.677, 2.416, 15.657], [-3.287, -0.279, 15.855], [-8.701, -1.567, 15.803], [-4.468, 3.891, 17.574], [-9.899, 2.565, 17.507], [-10.513, -0.12, 17.723], [-5.08, 1.21, 17.742], [-7.289, -1.373, 18.235], [-1.876, -0.071, 18.21], [-2.502, 2.616, 18.428], [-7.927, 1.323, 18.373], [-3.683, 1.377, 20.209], [-9.086, 0.073, 20.104]]}}, {"contact_face": "(111)", "contact_strains_percent": [5.0, 0.3], "area_angstrom2": 58.5, "formula": "Al64N64Sc20Si17", "electron_barrier_eV": 2.07, "hole_barrier_eV": 3.54, "interface_energy_J_per_m2": 1.96, "rough_electron_barrier_at_the_opposite_face_eV": 2.18, "k_mesh": [6, 4, 1], "largest_force_eV_per_angstrom": 0.092, "relaxation_settled": true, "thickest_mixed_layer_angstrom": 0.8, "contact_atoms": 37, "contact_atoms_over_3.6_angstrom_from_the_semiconductors": 21, "structure_from_the_learned_potential": {"lattice_angstrom": [[0.0, 5.38, 0.0], [-10.871, -2.69, 0.0], [-1.419, 0.46, 35.404]], "species": ["Sc", "Sc", "Sc", "Sc", "Si", "Si", "Si", "Sc", "Si", "Sc", "Sc", "Sc", "N", "N", "N", "N", "N", "N", "N", "Al", "Al", "Al", "Al", "Al", "Al", "Al", "N", "N", "N", "N", "N", "N", "N", "Al", "Al", "Al", "Al", "Al", "Al", "Al", "N", "N", "N", "N", "N", "N", "N", "Al", "Al", "Al", "Al", "Al", "Al", "Al", "N", "N", "N", "N", "N", "N", "N", "Al", "Al", "Al", "Al", "Al", "Al", "Al", "N", "N", "N", "N", "N", "N", "N", "Al", "Al", "Al", "Al", "Al", "Al", "Al", "N", "N", "N", "N", "N", "N", "N", "Al", "Al", "Al", "Al", "Al", "Al", "Al", "N", "N", "N", "N", "N", "N", "N", "Al", "Al", "Al", "Al", "Al", "Al", "Al", "N", "N", "N", "N", "N", "N", "N", "Al", "Al", "Al", "Al", "Al", "Al", "Al", "N", "N", "N", "N", "N", "N", "N", "Al", "Al", "Al", "Al", "Al", "Al", "Al", "N", "Si", "Si", "Sc", "Sc", "Si", "Sc", "Sc", "Al", "Si", "Si", "Sc", "Sc", "Sc", "Si", "Si", "Sc", "Si", "Si", "Sc", "Sc", "Sc", "Sc", "Si", "Si", "Si", "Si"], "cartesian_positions_angstrom": [[-10.428, 2.323, -15.026], [-5.009, 1.093, -14.987], [-8.272, -0.287, -14.558], [-2.895, 3.702, -14.392], [-0.322, 2.434, -14.298], [-5.738, 3.879, -14.29], [-9.995, -1.631, -12.83], [-7.54, 2.597, -12.445], [-4.556, 2.622, -12.255], [-1.811, 1.119, -12.139], [-5.013, -0.053, -12.057], [-10.656, 0.924, -11.775], [-1.498, 2.615, -10.431], [-3.143, 0.033, -10.398], [-4.628, 2.729, -10.324], [-6.15, 0.008, -10.284], [-7.754, 2.711, -10.32], [-0.056, 5.256, -10.266], [-9.371, 0.08, -10.224], [-7.777, -0.844, -9.752], [-3.093, 1.801, -9.678], [-1.633, 4.424, -9.687], [-6.212, 1.812, -9.683], [-10.841, -0.996, -9.67], [-9.277, 1.836, -9.584], [-4.627, -0.894, -9.567], [-7.759, -0.884, -7.826], [-3.106, 1.788, -7.805], [-1.585, 4.455, -7.803], [-6.199, 1.808, -7.798], [-0.01, 1.772, -7.787], [-4.649, -0.902, -7.738], [-9.308, 1.815, -7.732], [-9.316, -0.005, -7.188], [-7.752, 2.718, -7.165], [-6.228, 0.011, -7.175], [-1.551, 2.675, -7.165], [-0.017, 5.365, -7.168], [-3.098, -0.002, -7.146], [-4.655, 2.678, -7.144], [-9.319, -0.006, -5.294], [-6.214, 0.003, -5.289], [-7.758, 2.696, -5.281], [-3.103, 0.003, -5.275], [-4.655, 2.685, -5.274], [-0.01, -0.007, -5.284], [-1.554, 2.686, -5.285], [0.002, 1.789, -4.675], [-7.767, -0.893, -4.672], [-9.317, 1.791, -4.683], [-4.662, -0.895, -4.672], [-6.214, 1.793, -4.668], [-1.553, 4.478, -4.666], [-3.103, 1.793, -4.663], [0.0, 1.793, -2.781], [-7.765, -0.897, -2.781], [-9.318, 1.793, -2.781], [-4.659, -0.897, -2.781], [-6.212, 1.793, -2.781], [-1.553, 4.483, -2.781], [-3.106, 1.793, -2.781], [-9.318, 0.0, -2.193], [-6.212, 0.0, -2.193], [-7.765, 2.69, -2.193], [-3.106, 0.0, -2.193], [-4.659, 2.69, -2.193], [0.0, 0.0, -2.193], [-1.553, 2.69, -2.193], [-9.318, 0.0, -0.294], [-6.212, 0.0, -0.294], [-7.765, 2.69, -0.294], [-3.106, 0.0, -0.294], [-4.659, 2.69, -0.294], [0.0, 0.0, -0.294], [-1.553, 2.69, -0.294], [0.0, 1.793, 0.294], [-7.765, -0.897, 0.294], [-9.318, 1.793, 0.294], [-4.659, -0.897, 0.294], [-6.212, 1.793, 0.294], [-1.553, 4.483, 0.294], [-3.106, 1.793, 0.294], [0.0, 1.793, 2.193], [-7.765, -0.897, 2.193], [-9.318, 1.793, 2.193], [-4.659, -0.897, 2.193], [-6.212, 1.793, 2.193], [-1.553, 4.483, 2.193], [-3.106, 1.793, 2.193], [-9.318, 0.0, 2.781], [-6.212, 0.0, 2.781], [-7.765, 2.69, 2.781], [-3.106, 0.0, 2.781], [-4.659, 2.69, 2.781], [0.0, 0.0, 2.781], [-1.553, 2.69, 2.781], [-9.322, 0.005, 4.69], [-6.216, -0.004, 4.707], [-7.775, 2.689, 4.689], [-3.099, -0.001, 4.687], [-4.654, 2.686, 4.683], [0.004, 0.004, 4.704], [-1.55, 2.691, 4.7], [0.005, 1.798, 5.271], [-7.785, -0.901, 5.254], [-9.32, 1.789, 5.273], [-4.646, -0.902, 5.244], [-6.215, 1.806, 5.238], [-1.549, 4.485, 5.268], [-3.103, 1.789, 5.257], [-6.217, 1.817, 7.145], [-4.641, -0.907, 7.159], [-3.108, 1.782, 7.175], [-7.797, -0.904, 7.18], [-1.546, 4.49, 7.191], [-10.853, -0.883, 7.197], [-9.314, 1.786, 7.212], [-6.216, 0.006, 7.612], [-4.657, 2.681, 7.72], [-1.555, 2.685, 7.737], [-10.865, -2.674, 7.749], [-3.101, -0.003, 7.744], [-7.763, 2.687, 7.745], [-9.319, 0.008, 7.792], [-6.225, 0.012, 9.476], [-1.565, 2.677, 9.633], [-10.86, -2.642, 9.67], [-4.678, 2.675, 9.666], [-3.123, -0.02, 9.708], [-7.75, 2.684, 9.718], [-9.285, 0.033, 9.861], [-4.741, -0.883, 10.11], [-1.53, 4.47, 10.212], [-7.669, -0.894, 10.216], [-6.203, 1.722, 10.202], [-3.109, 1.794, 10.288], [-0.038, 1.83, 10.328], [-9.337, 1.884, 10.338], [-3.097, 1.888, 12.143], [-6.278, -0.19, 12.39], [-0.734, 3.879, 12.55], [-9.137, -0.134, 12.722], [-3.523, 3.825, 12.856], [-9.794, 2.624, 13.08], [-7.05, 2.584, 13.194], [-1.43, 1.23, 13.227], [-4.474, 1.293, 13.266], [-8.868, 1.204, 15.074], [-3.444, -0.108, 15.148], [-6.342, -0.072, 15.236], [-0.863, 3.97, 15.263], [-9.645, -1.422, 15.729], [-1.683, 1.387, 15.949], [-7.115, 2.714, 15.931], [-4.242, 2.647, 15.868], [-0.75, -0.049, 17.657], [-6.191, 1.302, 17.677], [-9.062, 1.396, 17.811], [-3.628, 0.052, 17.896], [-1.564, 2.724, 18.362], [-6.991, -1.3, 18.36], [-9.882, -1.215, 18.482], [-4.438, 2.818, 18.592], [-8.928, 2.775, 20.214], [-3.534, 1.377, 20.358]]}, "structure_relaxed_in_r2scan": {"lattice_angstrom": [[0.0, 5.38, 0.0], [-10.871, -2.69, 0.0], [-1.513, 0.491, 35.363]], "species": ["Sc", "Sc", "Sc", "Sc", "Si", "Si", "Si", "Sc", "Si", "Sc", "Sc", "Sc", "N", "N", "N", "N", "N", "N", "N", "Al", "Al", "Al", "Al", "Al", "Al", "Al", "N", "N", "N", "N", "N", "N", "N", "Al", "Al", "Al", "Al", "Al", "Al", "Al", "N", "N", "N", "N", "N", "N", "N", "Al", "Al", "Al", "Al", "Al", "Al", "Al", "N", "N", "N", "N", "N", "N", "N", "Al", "Al", "Al", "Al", "Al", "Al", "Al", "N", "N", "N", "N", "N", "N", "N", "Al", "Al", "Al", "Al", "Al", "Al", "Al", "N", "N", "N", "N", "N", "N", "N", "Al", "Al", "Al", "Al", "Al", "Al", "Al", "N", "N", "N", "N", "N", "N", "N", "Al", "Al", "Al", "Al", "Al", "Al", "Al", "N", "N", "N", "N", "N", "N", "N", "Al", "Al", "Al", "Al", "Al", "Al", "Al", "N", "N", "N", "N", "N", "N", "N", "Al", "Al", "Al", "Al", "Al", "Al", "Al", "N", "Si", "Si", "Sc", "Sc", "Si", "Sc", "Sc", "Al", "Si", "Si", "Sc", "Sc", "Sc", "Si", "Si", "Sc", "Si", "Si", "Sc", "Sc", "Sc", "Sc", "Si", "Si", "Si", "Si"], "cartesian_positions_angstrom": [[-10.393, 2.361, -14.967], [-4.975, 1.136, -14.952], [-8.293, -0.293, -14.517], [-2.907, 3.692, -14.361], [-0.312, 2.459, -14.272], [-5.732, 3.922, -14.231], [-10.006, -1.608, -12.754], [-7.546, 2.596, -12.412], [-4.603, 2.685, -12.283], [-1.804, 1.149, -12.122], [-4.987, 0.003, -12.01], [-10.623, 0.916, -11.802], [-1.507, 2.624, -10.38], [-3.14, 0.036, -10.369], [-4.627, 2.723, -10.246], [-6.147, 0.012, -10.238], [-7.756, 2.713, -10.272], [-0.055, 5.27, -10.221], [-9.359, 0.086, -10.174], [-7.771, -0.84, -9.747], [-3.098, 1.803, -9.665], [-1.625, 4.428, -9.69], [-6.205, 1.818, -9.675], [-10.841, -0.977, -9.674], [-9.283, 1.841, -9.575], [-4.628, -0.904, -9.553], [-7.759, -0.88, -7.793], [-3.101, 1.787, -7.77], [-1.589, 4.457, -7.778], [-6.203, 1.809, -7.763], [-0.012, 1.775, -7.765], [-4.647, -0.897, -7.706], [-9.308, 1.821, -7.704], [-9.317, -0.002, -7.2], [-7.751, 2.721, -7.167], [-6.227, 0.014, -7.178], [-1.549, 2.678, -7.168], [-0.02, 5.368, -7.178], [-3.097, 0.002, -7.145], [-4.655, 2.679, -7.151], [-9.319, -0.003, -5.283], [-6.214, 0.005, -5.274], [-7.758, 2.698, -5.266], [-3.103, 0.004, -5.259], [-4.654, 2.687, -5.261], [-0.011, -0.004, -5.274], [-1.554, 2.688, -5.271], [0.003, 1.79, -4.686], [-7.768, -0.891, -4.682], [-9.318, 1.793, -4.694], [-4.663, -0.894, -4.682], [-6.213, 1.795, -4.678], [-1.552, 4.48, -4.675], [-3.102, 1.794, -4.672], [0.0, 1.793, -2.781], [-7.765, -0.897, -2.781], [-9.318, 1.793, -2.781], [-4.659, -0.897, -2.781], [-6.212, 1.793, -2.781], [-1.553, 4.483, -2.781], [-3.106, 1.793, -2.781], [-9.318, 0.0, -2.193], [-6.212, 0.0, -2.193], [-7.765, 2.69, -2.193], [-3.106, 0.0, -2.193], [-4.659, 2.69, -2.193], [0.0, 0.0, -2.193], [-1.553, 2.69, -2.193], [-9.318, 0.0, -0.294], [-6.212, 0.0, -0.294], [-7.765, 2.69, -0.294], [-3.106, 0.0, -0.294], [-4.659, 2.69, -0.294], [0.0, 0.0, -0.294], [-1.553, 2.69, -0.294], [0.0, 1.793, 0.294], [-7.765, -0.897, 0.294], [-9.318, 1.793, 0.294], [-4.659, -0.897, 0.294], [-6.212, 1.793, 0.294], [-1.553, 4.483, 0.294], [-3.106, 1.793, 0.294], [0.0, 1.793, 2.193], [-7.765, -0.897, 2.193], [-9.318, 1.793, 2.193], [-4.659, -0.897, 2.193], [-6.212, 1.793, 2.193], [-1.553, 4.483, 2.193], [-3.106, 1.793, 2.193], [-9.318, 0.0, 2.781], [-6.212, 0.0, 2.781], [-7.765, 2.69, 2.781], [-3.106, 0.0, 2.781], [-4.659, 2.69, 2.781], [0.0, 0.0, 2.781], [-1.553, 2.69, 2.781], [-9.32, 0.006, 4.678], [-6.216, -0.004, 4.689], [-7.774, 2.692, 4.679], [-3.1, -0.001, 4.676], [-4.655, 2.688, 4.67], [0.005, 0.003, 4.692], [-1.548, 2.69, 4.688], [0.01, 1.798, 5.283], [-7.783, -0.898, 5.273], [-9.317, 1.788, 5.288], [-4.649, -0.901, 5.256], [-6.215, 1.804, 5.249], [-1.548, 4.485, 5.277], [-3.103, 1.789, 5.266], [-6.218, 1.816, 7.134], [-4.647, -0.903, 7.149], [-3.108, 1.784, 7.163], [-7.793, -0.898, 7.18], [-1.543, 4.488, 7.181], [-10.848, -0.885, 7.19], [-9.311, 1.781, 7.202], [-6.215, 0.013, 7.659], [-4.661, 2.682, 7.745], [-1.552, 2.68, 7.754], [-10.858, -2.678, 7.776], [-3.102, -0.005, 7.764], [-7.761, 2.689, 7.774], [-9.318, 0.008, 7.841], [-6.215, 0.028, 9.507], [-1.565, 2.667, 9.625], [-10.851, -2.661, 9.662], [-4.68, 2.68, 9.649], [-3.115, -0.019, 9.687], [-7.749, 2.7, 9.688], [-9.296, 0.026, 9.855], [-4.734, -0.882, 10.156], [-1.52, 4.46, 10.228], [-7.666, -0.89, 10.249], [-6.211, 1.746, 10.277], [-3.115, 1.796, 10.283], [-0.052, 1.801, 10.371], [-9.316, 1.886, 10.38], [-3.131, 1.895, 12.126], [-6.338, -0.24, 12.455], [-0.798, 3.916, 12.56], [-9.197, -0.066, 12.675], [-3.586, 3.814, 12.86], [-9.855, 2.697, 13.081], [-7.122, 2.542, 13.202], [-1.514, 1.272, 13.257], [-4.544, 1.297, 13.221], [-8.989, 1.237, 15.042], [-3.531, -0.084, 15.125], [-6.426, -0.014, 15.235], [-0.972, 4.038, 15.251], [-9.75, -1.403, 15.736], [-1.771, 1.434, 15.964], [-7.201, 2.762, 15.935], [-4.342, 2.664, 15.846], [-0.843, -0.018, 17.676], [-6.288, 1.334, 17.681], [-9.147, 1.463, 17.796], [-3.717, 0.12, 17.87], [-1.667, 2.747, 18.368], [-7.087, -1.274, 18.371], [-9.975, -1.159, 18.48], [-4.524, 2.88, 18.586], [-9.022, 2.802, 20.223], [-3.613, 1.399, 20.357]]}}], "notes_on_the_results": {"notes": ["the search could add or remove atoms at the chemical potentials given, as if from a reservoir, and the interface energy includes what that gained; had the two crystals been their only source, with pure elements left over, the same cells would give 2.04 J/m², or less if those elements reacted in turn"]}, "run_times": ["structure search with the learned potential PET-MAD, 5 runs (122 to 182 atoms): 645 to 1,133 s each on 16 vCPUs (AMD EPYC).", "r²SCAN relaxation in our DFT code, 4 runs (132 to 182 atoms): 96 to 376 s each on 16 vCPUs (AMD EPYC).", "r²SCAN single point in our DFT code (182 atoms): 380 s on 16 vCPUs (AMD EPYC).", "r²SCAN single point in our DFT code, 3 runs (132 to 165 atoms): 91 to 192 s each on 16 vCPUs (AMD EPYC, Intel Xeon)."]}